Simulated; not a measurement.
{"formula": "Ba3Si4", "space_group": "P4_2/mnm", "property": "Seebeck coefficient against doping and temperature", "of": {"carriers": "holes"}, "method": {"name": "Boltzmann equation at a constant relaxation time, on r²SCAN's bands with spin–orbit coupling", "program": "The DFT code and BoltzTraP2 26.3.1", "known_error": "In our tests on six undoped semimetals at 300 K, it had the wrong sign in four, and missed the measured coefficients by 9 to 177 μV/K. In later tests with the DFT code on ScAs and WSi₂, whose bands overlap by over 1 eV, it had the right signs, and missed their small coefficients by up to 7 μV/K. In our tests on 18 doped crystals with gaps under 1 eV in r²SCAN, it missed 76 measured coefficients by 24 μV/K in the median, and nine in ten by under 100. Our checks add no k-points between the lines that a note describes, so a value can occasionally be off by several times what they show, above all where many bands cross near an edge, as in a supercell."}, "notes": ["The undoped values hang on the gap, and the coefficient above all on the assumption that electrons and holes have the same relaxation time.", "Each mass is that of one parabolic band with as many holes and the same conductivity or Seebeck coefficient. Those are of the holes alone, and count the undoped crystal's own among them.", "The values without an axis are for grains of all orientations side by side.", "While one sign of carrier conducts, the coefficient depends on how the relaxation time changes with energy, and not on its length. The second set of values has scattering in proportion to the density of states, which in doped crystals missed measurements by more, nearly always falling short, and sometimes had the wrong sign.", "Doping only moves the Fermi level in the static crystal's bands, which is crude at 10²¹ per cm³. Phonon drag and polarons are left out, and whether the crystal can be so doped or so heated isn't calculated."], "caution": "Some of these results are doubtful; see the notes after them.", "structure": {"cell": {"a": 8.585, "c": 11.909}, "sites": [["Ba", "4d", 0, 0.5, 0.25], ["Ba", "4e", 0, 0, 0.1689], ["Ba", "4f", 0.3368, 0.3368, 0], ["Si", "8i", 0.1027, 0.7003, 0], ["Si", "8j", 0.2006, 0.2006, 0.3546]], "relaxed_in": "r²SCAN", "starting_structure": "a calculated one from the Materials Project"}, "values": {"net_doping_per_cm3": [1e+18, 1e+19, 1e+20, 1e+21], "seebeck_coefficient_microvolt_per_K": {"300 K": [-50, 145, 221, 74], "600 K": [-91, -76, 87, 117], "900 K": [-125, -121, -76, 107]}, "seebeck_coefficient_with_scattering_by_density_of_states_microvolt_per_K": {"300 K": [-223, -191, 126, 13], "600 K": [-143, -147, -151, 25], "900 K": [-117, -118, -130, -71]}, "seebeck_coefficient_by_axis_microvolt_per_K": {"a": {"300 K": [-28, 160, 207, 48], "600 K": [-94, -79, 74, 96], "900 K": [-137, -134, -93, 88]}, "c": {"300 K": [-172, null, 370, 146], "600 K": [-81, -63, 135, 165], "900 K": [-82, -77, -19, 149]}}, "conductivity_over_relaxation_time_1e18_per_ohm_m_s": {"300 K": [0.35, 0.36, 1.8, 13], "600 K": [2.3, 2.2, 2.2, 9.5], "900 K": [5.6, 5.5, 4.9, 7.8]}, "conductivity_over_relaxation_time_by_axis_1e18_per_ohm_m_s": {"a": {"300 K": [0.45, 0.47, 2.5, 14], "600 K": [2.7, 2.6, 2.6, 10], "900 K": [6.6, 6.5, 5.7, 8.1]}, "c": {"300 K": [0.16, 0.12, 0.47, 9.9], "600 K": [1.5, 1.4, 1.4, 8.4], "900 K": [3.7, 3.6, 3.3, 7.3]}}, "undoped_seebeck_coefficient_microvolt_per_K": {"300 K": -71, "600 K": -93, "900 K": -126}, "undoped_seebeck_coefficient_with_scattering_by_density_of_states_microvolt_per_K": {"300 K": -222, "600 K": -143, "900 K": -116}, "undoped_seebeck_coefficient_by_axis_microvolt_per_K": {"a": {"300 K": -51, "600 K": -96, "900 K": -137}, "c": {"300 K": -186, "600 K": -83, "900 K": -82}}, "undoped_conductivity_over_relaxation_time_1e18_per_ohm_m_s": {"300 K": 0.36, "600 K": 2.3, "900 K": 5.7}, "undoped_conductivity_over_relaxation_time_by_axis_1e18_per_ohm_m_s": {"a": {"300 K": 0.46, "600 K": 2.8, "900 K": 6.6}, "c": {"300 K": 0.17, "600 K": 1.5, "900 K": 3.7}}, "undoped_carriers_of_each_sign_per_cm3": {"300 K": 5.6e+18, "600 K": 4.3e+19, "900 K": 1.2e+20}, "fermi_level_below_the_valence_band_top_eV": {"300 K": [-0.07, -0.06, 0.0, 0.1], "600 K": [-0.12, -0.11, -0.06, 0.07], "900 K": [-0.15, -0.14, -0.11, 0.04]}, "conductivity_mass_in_electron_masses": {"300 K": [1.5, 1.5, 1.6, 2.2], "600 K": [2.3, 2.3, 2.3, 3.0], "900 K": [3.3, 3.3, 3.3, 4.0]}, "seebeck_mass_in_electron_masses": {"300 K": [2.6, 2.6, 2.6, 2.6], "600 K": [2.5, 2.5, 2.5, 2.3], "900 K": [2.2, 2.2, 2.2, 2.0]}, "highest_power_factor_over_relaxation_time_1e10_W_per_m_K2_s": {"300 K": 10, "600 K": 14, "900 K": 9.0}, "doping_at_that_power_factor_per_cm3": {"300 K": 3e+20, "600 K": 6e+20, "900 K": 1e+21}, "seebeck_coefficient_at_that_power_factor_microvolt_per_K": {"300 K": 154, "600 K": 145, "900 K": 107}, "gap_of_these_bands_eV": 0.1}, "ground_state": {"method": "r²SCAN", "program": "dft", "energy_above_hull_meV_per_atom": 0, "magnetic_order": "none"}, "notes_on_the_results": {"notes": ["The undoped crystal's own electrons and holes change the coefficient by 10 μV/K or more up to 10¹⁹ per cm³ at 300 K, up to 10²⁰ at 600 K and up to 10²¹ at 900 K, and the second set's often at heavier doping and lower temperature too. Those values, of which some even have their sign reversed, hang on the gap, and on giving electrons and holes the same relaxation time. r²SCAN usually makes a gap too narrow. HSE06 gives these bands a gap of 0.33 eV.", "The bands have a gap of 0.10 eV, against a gap of 0.10 eV without spin–orbit coupling. A narrow gap or an overlap can change much with the method, and these results with it.", "Within 0.3 eV of their top, the valence bands have maxima at Γ (one valley, shared by 2 bands), at A (one valley, shared by 2 bands, 0.07 eV lower) and at Z (one valley, shared by 2 bands, 0.18 eV lower). Valleys with a barrier of under 15 meV between them count as one. Where two bands cross, the interpolation can make the crossing look like a valley.", "The sums count the calculated bands' states within 1.2 eV of the band edges, with BoltzTraP2's limit on the Fermi function's argument (fd._FD_XMAX) set to 60. For the second set, our script finds the mean squared velocity at each energy in bins of 0.005 meV, on up to eight randomly shifted k-meshes.", "BoltzTraP2 interpolated the bands from 144 k-points that symmetry leaves distinct, and misses further points near the edges by about 2 meV. The crystal's lattice planes lie up to 11.9 Å apart, so each k-point near a band edge was put on a line of 12 across the zone, at right angles to those planes. As a check, the sums were repeated with lines of half as many, and with a Fourier series that is smoother from one line to the next, and on a coarser mesh of the interpolated bands, each time with other random shifts. That changes the given tables of Seebeck coefficients and conductivities by 4% or less, with a coefficient's size taken as at least 86 μV/K and at most 500. Any that it changes by over 5%, or doesn't give, is null, as is an axis's coefficient wherever its conductivity is. So is any mass or power factor that rests on one, or itself changes by over 10%, or whose best doping isn't settled.", "The highest power factor is sought among the dopings of 10¹⁷ to 10²¹ per cm³ that give the coefficient the carriers' own sign, and leave the Fermi level within 0.5 eV of the gap. At 900 K it is still rising at one of those limits.", "The remaining notes are on the crystal's structure and ground state.", "In r²SCAN, a gap as narrow as this crystal's is often half the real one, or less."]}, "run_times": {"this_property": ["r²SCAN+SOC single point with band energies, 3 runs (28 atoms, 36 k-points): from 57 s (bands at 12 k-points) to 2.6 min (bands at 62 k-points) on 16 vCPUs (Intel Xeon), summing to 4.9 min.", "r²SCAN+SOC single point with band energies (28 atoms, 36 k-points, bands at 79 k-points): 4.4 min on 16 vCPUs (Intel Xeon).", "BoltzTraP2, band interpolation and Boltzmann transport, 4 runs (28 atoms, 18 bands): from 7 s (93 irreducible k-points) to 24 s (144 irreducible k-points) on 4 vCPUs (AMD EPYC), summing to 50 s.", "BoltzTraP2, band interpolation and search for valleys (28 atoms, 18 bands, 71 irreducible k-points): 2 s on 4 vCPUs (Intel Xeon).", "Together these used 2.5 vCPU-hours."]}}